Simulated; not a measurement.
{"formula": "NbBe2", "space_group": "Fd-3m", "property": "surface energy and work function", "of": {"face": "(1 1 0)", "terminations": ["Be, with NbBe at 1.16 Å beneath it as cut", "NbBe, with Be at 1.15 Å beneath it as cut"]}, "method": {"name": "r²SCAN on a slab", "program": "dft", "known_error": "In our r²SCAN tests, work functions were 0.2 eV too low on average and up to 0.7 (37 faces of 16 crystals), and five elements' mean surface energies within 21% of measurement; compounds' are untested."}, "notes": ["The surface stress is rough: in our test on one face of a metal, it went from 0.8 to 1.9 N/m with the mesh and the thickness.", "The cut breaks 46.4 Nb–Be (2.71 Å), 19.9 Be–Be (2.31 Å) and 6.6 Nb–Nb (2.83 Å) bonds per nm², for the two new faces together.", "The slab's two sides differ, so its energy and stress are their means, and any pair of numbers is in the order of the terminations.", "The slab is bare and stoichiometric. A learned potential (PET-OMat) chose its cut and starting positions, from which r²SCAN relaxed it, with its middle held. A reconstruction may have been missed, and no other thickness was tried."], "values": {"mean_surface_energy_J_per_m2": 2.72, "work_function_eV": [4.74, 4.16], "mean_tensile_surface_stress_averaged_over_directions_N_per_m": 2.4, "outer_atoms_move_out_from_slab_middle_A": [{"Be": -0.26}, {"Nb": -0.08, "Be": -0.15}]}, "structure": {"origin_choice": 2, "cell": {"a": 6.531}, "sites": [["Nb", "8a", 0.125, 0.125, 0.125], ["Be", "16d", 0.5, 0.5, 0.5]], "relaxed_in": "r²SCAN", "starting_structure": "a calculated one from the Materials Project", "slab": {"atoms": 30, "thickness_A": 11.5, "surface_cell": {"a": 4.62, "b": 6.53, "gamma": 90.0}}}, "ground_state": {"method": "r²SCAN", "program": "dft", "energy_above_hull_meV_per_atom": 20, "magnetic_order": "none"}, "notes_on_the_results": {"notes": ["Another cut of this face gives 2.69 J/m²."]}, "run_times": {"this_property": ["The learned potential PET-OMat, first guess at the structure, which DFT may not use (6 atoms): 7 s on 4 vCPUs (AMD EPYC).", "The learned potential PET-OMat, screening and relaxations of candidate slabs, 3 runs (at most 112 atoms): from 37 s (1 face) to 2.5 min (7 faces) on 16 vCPUs, summing to 4.2 min.", "r²SCAN relaxation in a fixed cell, 5 runs (cell with vacuum): from 14 s (24 atoms, 64 k-points, 5 steps) to 60 s (60 atoms, 36 k-points, 5 steps) on 16 vCPUs, summing to 3.2 min.", "r²SCAN single point, 6 runs: from 19 s (12 atoms, 1,620 k-points) to 71 s (60 atoms, 81 k-points, cell with vacuum) on 16 vCPUs (Intel Xeon), summing to 3.8 min.", "r²SCAN single point, 3 runs (6 atoms): from 22 s (2,880 k-points) to 59 s (3,132 k-points) on 4 vCPUs (Intel Xeon), summing to 1.9 min.", "Together these used 3.1 vCPU-hours.", "These runs were for 5 cuts of its faces together."]}}